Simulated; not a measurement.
{"title": "Selective deposition: binding and first reactions of EtSH [ethanethiol] on bare Cu(111)", "notation": "A star marks what is bound to the surface.", "series": [{"series": "Selective deposition: EtSH [ethanethiol] on each surface", "what_changes": "the surface"}, {"series": "Selective deposition: each inhibitor on bare Cu(111)", "what_changes": "the inhibitor"}], "method": {"slab": "The slab was cut from the bulk crystal, with 4 atomic layers. The lowest 2 are held at the bulk's places. For this record DFT relaxed all but the 32 held atoms of the slab's 64 (Cu₆₄), in a periodic cell of 10.07 by 10.07 Å at 120° (0.88 nm²) that is 25 Å high.", "dft": "Plane-wave PAW DFT, with a cutoff of 510 eV (around which the plane waves fade out), a 4×4 mesh of k-points shifted from Γ by 0.5 and 0.5 of a step, Gaussian smearing of 0.2 eV and a dipole correction. Each gas is one molecule in a box, at the same cutoff. Structures were converged on r²SCAN+rVV10's own forces, to 0.03 eV/Å unless a doubt says otherwise, by our optimiser, in which a learned potential only chooses the next point. Each energy is then a single point with a search for lower electronic states, magnetic ones included. The values in optB88-vdW, rev-vdW-DF2 and RPBE are such single points on r²SCAN+rVV10's structures, and not those methods' own minima or saddles. RPBE has no dispersion term, so can put a state that dispersion binds, as it does a large adsorbed molecule, far too high.", "search_for_poses": "Poses of the whole molecule were proposed by the learned potential PET-MAD-S 1.6.0 and another learned potential, from 240 starts and by brief heating. DFT relaxed 6 of the lowest. The bound state is the lowest that stayed whole, of those and of the reactions' own starts, and a lower one may exist.", "search_for_reactions": "The sorts of reaction were chosen by rule, from the molecule's groups and the face's sites. Each was searched with the potential PET-MAD (PET-MAD-S 1.6, learned from r²SCAN without spin), with D3(BJ) added, from many docked starts at a few sites of each kind and from the lowest poses, by climbing from half-made bonds and by driving them. DFT followed the likeliest paths of the likeliest sorts, going by their tops and by how firmly their products are held. A product is its own path's, and a lower one may lie at another site. A saddle has a negative curvature in DFT, and was followed down on both sides. No barrier was searched for between the gas, the bound state and a path's own start. A lower path, or another reaction altogether, may exist.", "warnings": "The optimiser's points go through the program's interface for dynamics, which can warn of a trajectory's energy whenever the search jumps to an unrelated structure. A real change of electronic state at a given structure shows against its single point, and is then listed as a doubt.", "states": "All of these are r²SCAN+rVV10's, unless a key names another method. An atom's number is its place in the cell, and a bonded neighbour is any atom within about 1.3 times the sum of the covalent radii, which at a saddle can be a mere contact. Energies count from the surface before the step, with any arriving gas far away. An imaginary wavenumber is from DFT's curvature along a direction that the optimiser's model gave, so its size is a lower limit. Atoms' moments are Hirshfeld's. Where a molecule has no bound empty level, its LUMO is a state of its box. A d band's centre is taken from 10 eV below the Fermi level to 5 eV above. The dipole is the whole cell's, and is positive where its positive end is on top. Lists of vibrations hold the other atoms still, and so can give a smaller imaginary one. Positions are those of the molecule and the atoms that hold it, with the vacuum along +z."}, "known_errors": ["This method's transition states missed our check against measurements: r²SCAN+rVV10 put 18 of 19, mostly of small molecules on silicon and metals, lower against the gas than experiments do, and was off by 0.38 eV on average (76% of their mean size, or 3.7 decades in a rate at 250 °C), and rev-vdW-DF2 by 0.30 eV (59%). A second check judged r²SCAN+rVV10's mean errors by pass marks that we fixed beforehand. Its measurements are mostly of small molecules, and its desorptions mostly of weakly bound ones, near 200 K. The 55 free-energy barriers to desorption from metals were 22% off, mostly too high, which passes, but is no better than guessing one value for all (rev-vdW-DF2 was 30% off, mostly too low, and misses). Without Au and Ag r²SCAN+rVV10's error is 32%, which would miss. The 31 on bare oxides and graphite were 18% off, which passes (rev-vdW-DF2 was 29% off, and misses). The 20 prefactors of desorption were 1.5 decades off, mostly too high, which only just passes, but is no better than guessing one value for all. The 16 free-energy barriers to a first reaction on metals were 26% off, mostly too low, which misses (rev-vdW-DF2 was 26% off, mostly too low, and misses). The 14 free-energy barriers to a layer's decomposition on metals were 51% off, mostly too high, which misses, and is no better than guessing one value for all (rev-vdW-DF2 was 50% off, and misses). The worst was four times too high, in a perfect layer that left its fragments no free site, and 3 more layers gave no value. The 10 chances that a precursor reacts at a collision were 4.2 decades off, too high in 8, which misses, and is no better than guessing one value for all (rev-vdW-DF2 was 4.0 decades off, too high in 8, and misses). About half of those references are our estimates from the dose that saturates a face, whereas the calculation is for its best site. The 12 chances that H₂ or CH₄ reacts at a collision with a metal were 1.6 decades off, too high in 12, which passes (rev-vdW-DF2 was 1.0 decades off, too high in 10, and passes). The 43 full layers' densities were 27% off, which misses. On metals the outcome was right for 42 of 43 molecules that react on heating, and 18 of 27 that leave whole, which misses. Another 5 of its slowest cases hadn't ended. No rate was checked for a precursor of Mo, Ru or Hf, on a native oxide, or for any precursor on a layer.", "In r²SCAN+rVV10, 39 bound states moved by 0.02 eV on average (1% of the binding), and by 0.2 eV at most. The tops of 34 fastest reactions moved by 0.11 eV (11% of the barrier): four were lower by 0.1 to 0.5 eV, and three were higher, the worst by 0.8 and 1.2 eV. Once a slower reaction's top fell by 0.5 eV, which made it the fastest. Both searches share their potentials and their rules for sites, so they can miss the same path.", "Outside the rates, energies are electronic ones, extrapolated to no smearing, with no zero-point, thermal or entropy terms and no spin–orbit coupling. They hold for this slab and coverage, and the slab's size wasn't varied for this case.", "The face is one ideal slab, without steps, defects or impurities other than any that its description names, and it carries one such molecule in each cell.", "These are calculated steps on ideal slabs, and no forecast of whether or where a film grows, even where the methods agree. A rule that we built on such steps called 22 of 50 published cases of selective deposition rightly (44%), where always saying “no selectivity” gets 25."], "binding": {"value": {"quantity": "adsorption energy, which is negative where it binds. With its sign turned it's the barrier to desorption, if none lies in the way of adsorption", "eV": {"r²SCAN+rVV10": -0.93, "optB88-vdW": -0.78, "rev-vdW-DF2": -0.74, "RPBE": 0.07}, "agreement": "The slab's 3 methods with dispersion agree on the sign, and span 0.19 eV, or 20% of r²SCAN+rVV10's value. RPBE, without dispersion, has the opposite sign to r²SCAN+rVV10."}, "relaxed_poses_above_the_lowest_in_r²SCAN+rVV10_eV": "0.00, 0.00, 0.00, 0.02, 0.02, 0.02. These are the relaxations' own energies, before any search for a lower magnetic state.", "held_by": "1 bond between its S and the face's Cu", "shortest_distances_Å": {"its S to the face's Cu": 2.34}, "states": {"the surface alone": {"bonded_neighbours_Å": {"Cu55": "9 Cu at 2.50 to 2.52", "Cu60": "9 Cu at 2.50 to 2.52"}, "bader_charges_e": {"Cu55": -0.03, "Cu60": -0.03}, "work_function_eV": 4.93, "d_band_centres_from_the_fermi_level_eV": {"Cu55": -2.64, "Cu60": -2.64}, "dipole_e_Å": 0.0}, "the free molecule": {"bonded_neighbours_Å": {"S67": "H73 1.34, C66 1.82", "H69": "C65 1.09"}, "bader_charges_e": {"S67": 0.0, "H69": -0.01}, "homo_lumo_gap_eV": {"r²SCAN+rVV10": 5.41}}, "the bound molecule": {"bonded_neighbours_Å": {"Cu55": "9 Cu at 2.48 to 2.54", "Cu60": "S67 2.34, 9 Cu at 2.54 to 2.58", "S67": "H73 1.35, C66 1.84, Cu60 2.34", "H69": "C65 1.10"}, "bader_charges_e": {"Cu55": -0.03, "Cu60": 0.09, "S67": 0.0, "H69": 0.01, "sum over the atoms from the gas": 0.08}, "work_function_eV": 3.86, "dipole_e_Å": 0.53}}, "vibrations": {"method": "r²SCAN+rVV10, harmonic, with imaginary wavenumbers written as negative", "moving_atoms": "C2H6S", "zero_point_energy_less_the_reactants_eV": 0.02, "wavenumbers_per_cm": [3108, 3089, 3063, 3001, 2975, 2606, 1474, 1469, 1453, 1398, 1273, 1253, 1101, 1036, 986, 834, 769, 631, 450, 300, 242, 164, 120, 90, 44, 40, 18]}, "positions_Å": "Cu55 -0.02 10.16 12.12; Cu60 1.25 12.36 12.27; C65 -0.26 10.57 15.57; C66 -0.20 12.07 15.39; S67 1.40 12.53 14.60; H68 -1.21 10.29 16.02; H69 -0.18 10.05 14.61; H70 0.55 10.21 16.21; H71 -1.01 12.43 14.75; H72 -0.23 12.59 16.34; H73 1.27 13.87 14.72"}, "reactions": [{"sort": "scission of its S–H bond", "equation": "EtSH → SEt* + H*, by S–H scission", "reacting_bonds": {"where_the_path's_search_began": "with the molecule's H brought to a Cu atom bonded to nine Cu, and its S to a Cu atom bonded to nine Cu", "bonds_to_break": ["S67–H73"], "pairs_that_the_search_drew_together": ["H73–Cu60", "S67–Cu59"]}, "outcome": "One saddle was found on the path. The product has a lower form, which a learned potential found and DFT relaxed, and the way to it wasn't calculated. The reaction energy is that form's.", "values": [{"quantity": "barrier, from the bound molecule to the highest saddle", "eV": {"r²SCAN+rVV10": 0.38, "optB88-vdW": 0.53, "rev-vdW-DF2": 0.45, "RPBE": 0.58}, "agreement": "The slab's 3 methods with dispersion span 0.15 eV, or 39% of r²SCAN+rVV10's value."}, {"quantity": "energy of the highest saddle, from the reactants apart", "eV": {"r²SCAN+rVV10": -0.55, "optB88-vdW": -0.25, "rev-vdW-DF2": -0.29, "RPBE": 0.65}, "agreement": "The slab's 3 methods with dispersion agree on the sign, and span 0.30 eV, or 55% of r²SCAN+rVV10's value. RPBE, without dispersion, has the opposite sign to r²SCAN+rVV10."}, {"quantity": "reaction energy with all the products on the surface, from the reactants apart", "eV": {"r²SCAN+rVV10": -1.72, "optB88-vdW": -1.27, "rev-vdW-DF2": -1.29, "RPBE": -0.34}, "agreement": "The slab's 3 methods with dispersion agree on the sign, and span 0.45 eV, or 26% of r²SCAN+rVV10's value. RPBE, without dispersion, has the same sign as r²SCAN+rVV10."}], "states": [{"state": "the path's start", "is": "a minimum", "energy_eV": -0.93, "lengths_Å": {"S67–H73": 1.35, "H73–Cu60": 3.33, "S67–Cu59": 2.34}, "bonded_neighbours_Å": {"Cu59": "S67 2.34, 9 Cu at 2.54 to 2.59", "Cu60": "9 Cu at 2.48 to 2.55", "S67": "H73 1.35, C66 1.84, Cu59 2.34", "H73": "S67 1.35"}, "bader_charges_e": {"Cu59": 0.09, "Cu60": -0.04, "S67": -0.01, "H73": 0.0, "sum over the atoms from the gas": 0.08}, "work_function_eV": 3.86, "dipole_e_Å": 0.52}, {"state": "the saddle", "is": "a saddle", "energy_eV": -0.55, "lengths_Å": {"S67–H73": 1.68, "H73–Cu60": 1.86, "S67–Cu59": 2.29}, "imaginary_wavenumber_per_cm": 929, "bonded_neighbours_Å": {"Cu59": "S67 2.29, 9 Cu at 2.50 to 2.62", "Cu60": "9 Cu at 2.48 to 2.58", "S67": "H73 1.68, C66 1.85, Cu59 2.29, Cu55 2.62", "H73": "S67 1.68, Cu55 1.84"}, "bader_charges_e": {"Cu59": 0.1, "Cu60": 0.06, "S67": -0.26, "H73": -0.05, "sum over the atoms from the gas": -0.22}, "work_function_eV": 4.12, "dipole_e_Å": 0.4, "other_bonds_since_the_reactants": "Cu55–S67 and Cu55–H73 formed"}, {"state": "the path's end", "is": "a minimum", "energy_eV": -1.58, "lengths_Å": {"S67–H73": 2.95, "H73–Cu60": 1.74, "S67–Cu59": 2.23}, "bonded_neighbours_Å": {"Cu59": "S67 2.23, 9 Cu at 2.47 to 2.66", "Cu60": "H73 1.74, 9 Cu at 2.49 to 2.59", "S67": "C66 1.86, Cu59 2.23, Cu55 2.31, Cu54 2.36", "H73": "Cu56 1.64, Cu60 1.74, Cu55 1.78"}, "bader_charges_e": {"Cu59": 0.12, "Cu60": 0.09, "S67": -0.47, "H73": -0.3, "sum over the atoms from the gas": -0.66}, "work_function_eV": 4.18, "dipole_e_Å": 0.37, "other_bonds_since_the_reactants": "Cu54–S67, Cu55–S67, Cu55–H73 and Cu56–H73 formed"}, {"state": "the settled product", "bonded_neighbours_Å": {"Cu59": "9 Cu at 2.46 to 2.56", "Cu60": "H73 1.73, 9 Cu at 2.51 to 2.55", "S67": "C66 1.86, Cu58 2.24, Cu54 2.24", "H73": "Cu55 1.73, Cu56 1.73, Cu60 1.73"}, "bader_charges_e": {"Cu59": 0.04, "Cu60": 0.08, "S67": -0.42, "H73": -0.3}, "work_function_eV": 4.33, "dipole_e_Å": 0.3}], "vibrations_at_its_top": {"method": "r²SCAN+rVV10, harmonic, with imaginary wavenumbers written as negative", "moving_atoms": "C2H6S", "zero_point_energy_less_the_reactants_eV": -0.13, "wavenumbers_per_cm": [3100, 3084, 3056, 2999, 2972, 1474, 1463, 1447, 1393, 1261, 1252, 1064, 1024, 975, 946, 760, 641, 596, 330, 251, 197, 123, 112, 69, 43, 31, -928]}, "positions_Å": {"the saddle": "Cu55 4.97 1.45 12.13; Cu59 7.59 1.46 12.25; Cu60 6.27 3.67 12.13; C65 8.56 3.21 15.51; C66 7.09 3.32 15.22; S67 6.49 1.88 14.22; H68 8.81 2.27 16.01; H69 9.15 3.26 14.59; H70 8.88 4.04 16.15; H71 6.48 3.29 16.13; H72 6.85 4.24 14.67; H73 5.28 2.74 13.41", "the settled product": "Cu54 6.23 -0.70 12.22; Cu55 5.01 1.48 12.18; Cu56 3.77 3.64 12.18; Cu58 8.86 -0.70 12.21; Cu59 7.56 1.48 12.10; Cu60 6.29 3.64 12.19; C65 8.99 0.86 15.62; C66 7.59 0.58 15.12; S67 7.55 -0.91 14.02; H68 9.42 0.00 16.13; H69 9.66 1.12 14.79; H70 8.98 1.70 16.32; H71 6.91 0.33 15.94; H72 7.17 1.43 14.58; H73 5.03 2.92 13.13"}}, {"sort": "scission of its C–S bond", "equation": "EtSH → SH* + C₂H₅*", "reacting_bonds": {"where_the_path's_search_began": "with the molecule's C brought to a Cu atom bonded to nine Cu, and its S to a Cu atom bonded to nine Cu", "bonds_to_break": ["C66–S67"], "pairs_that_the_search_drew_together": ["C66–Cu50", "S67–Cu49"]}, "outcome": "One saddle was found on the path.", "values": [{"quantity": "barrier, from the bound molecule to the highest saddle", "eV": {"r²SCAN+rVV10": 0.97, "optB88-vdW": 1.1, "rev-vdW-DF2": 1.1, "RPBE": 1.06}, "agreement": "The slab's 3 methods with dispersion span 0.13 eV, or 13% of r²SCAN+rVV10's value."}, {"quantity": "energy of the highest saddle, from the reactants apart", "eV": {"r²SCAN+rVV10": 0.04, "optB88-vdW": 0.32, "rev-vdW-DF2": 0.36, "RPBE": 1.14}, "agreement": "The slab's 3 methods with dispersion agree on the sign, and span 0.32 eV, about a value near zero. RPBE, without dispersion, has the same sign as r²SCAN+rVV10."}, {"quantity": "reaction energy with all the products on the surface, from the reactants apart", "eV": {"r²SCAN+rVV10": -1.15, "optB88-vdW": -0.61, "rev-vdW-DF2": -0.64, "RPBE": 0.48}, "agreement": "The slab's 3 methods with dispersion agree on the sign, and span 0.54 eV, or 47% of r²SCAN+rVV10's value. RPBE, without dispersion, has the opposite sign to r²SCAN+rVV10."}], "states": [{"state": "the saddle", "is": "a saddle", "energy_eV": 0.04, "lengths_Å": {"C66–S67": 2.75, "C66–Cu50": 4.49, "S67–Cu49": 2.27}, "imaginary_wavenumber_per_cm": 122, "bonded_neighbours_Å": {"Cu49": "S67 2.27, 9 Cu at 2.50 to 2.60", "Cu50": "9 Cu at 2.48 to 2.55", "C66": "H72 1.08, H71 1.08, C65 1.47", "S67": "H73 1.36, Cu49 2.27, Cu53 2.30, Cu54 2.67"}, "bader_charges_e": {"Cu49": 0.11, "Cu50": -0.03, "C66": -0.04, "S67": -0.33, "sum over the atoms from the gas": -0.26}, "moments_muB": {"cell": 0.69, "Cu49": 0.0, "Cu50": 0.0, "C66": 0.54, "S67": -0.01}, "work_function_eV": 4.23, "dipole_e_Å": 0.35, "other_bonds_since_the_reactants": "Cu53–S67 and Cu54–S67 formed"}, {"state": "the path's end", "is": "a minimum", "energy_eV": -1.15, "lengths_Å": {"C66–S67": 3.95, "C66–Cu50": 2.29, "S67–Cu49": 2.29}, "bonded_neighbours_Å": {"Cu49": "S67 2.29, 9 Cu at 2.51 to 2.56", "Cu50": "C66 2.29, 9 Cu at 2.49 to 2.55", "C66": "H72 1.11, H71 1.11, C65 1.54, Cu61 2.21, Cu62 2.25, Cu50 2.29", "S67": "H73 1.37, Cu53 2.29, Cu49 2.29, Cu54 2.64"}, "bader_charges_e": {"Cu49": 0.12, "Cu50": 0.12, "C66": -0.34, "S67": -0.38, "sum over the atoms from the gas": -0.72}, "work_function_eV": 4.4, "dipole_e_Å": 0.27, "other_bonds_since_the_reactants": "Cu53–S67, Cu54–S67, Cu61–C66 and Cu62–C66 formed"}]}], "other_sorts_that_were_searched": [{"sort": "scission of one of its C–H bonds", "equation": "EtSH → C₂H₅S* + H*, by C–H scission", "outcome": "The potential ranked it behind those above, so DFT didn't follow it."}], "rates": {"about": "Rates are by transition-state theory, from each named method's energies on r²SCAN+rVV10's structures, with a value for each temperature. The spread is the range of the methods' logarithms. rev-vdW-DF2 and optB88-vdW are close kin, so their agreement shows little. Gases are ideal, with their translation, rigid rotation, symmetry number and spin. Calculated vibrations are r²SCAN+rVV10's harmonic ones, of the whole molecule and of the surface's light atoms that it engages. A small imaginary one counts as real, and any under 50 cm⁻¹ is raised to that. Estimated vibrations come from a rule of ours, which turns a gas's rigid motions into soft vibrations and is fitted to calculated ones, so their prefactors are only typical ones. On 919 calculated states, most of them outside that fit, it misses the free energy's thermal part by 12% on average (about 13-fold in a rate at 280 °C), and by far more with bulky ligands, so it's shifted to match a like calculated state where there is one. Every site is taken to cover 0.2 nm², to match the calculated one, to ignore its neighbours and to trap each molecule that strikes it while it's empty. Desorption follows from that by detailed balance. “At once” marks a constant over kT/h, about 10¹³ s⁻¹, where this theory fails and no spread is given. A reaction's rate is how fast an unreacted site is converted for good, if that were its only reaction. A product can fall back until its by-product leaves, or until a further step uses it up, which is assumed to take a second. Only the time that a site spends unreacted is counted, so a rate can exceed that step's. An H atom that splits off an arriving molecule on a metal is assumed not to return. The rate includes the wait for a molecule, so it can't exceed the collisions, and methods that all reach that limit may still differ on the barrier. Tunnelling, other conformers and a weakly bound molecule's free gliding are left out, so the spread isn't the whole error. These are single steps on an ideal face, and not rates of growth.", "celsius": [150, 250, 350, 450], "gas_pressure_Pa": 10, "log10_collisions_with_a_site_per_second": [4.5, 4.5, 4.4, 4.4], "the_whole_molecule": {"vibrations": "calculated", "entropy_of_adsorption_J_per_mol_K_at_250_C_and_1_bar": -154, "desorption": {"log10_prefactor_per_second_at_250_C": 16.3, "arrhenius_activation_energy_eV_at_250_C": {"r²SCAN+rVV10": 0.84, "rev-vdW-DF2": 0.64, "optB88-vdW": 0.69}, "log10_rate_constant_per_second": {"r²SCAN+rVV10": [6.3, 8.3, 9.5, 10.4], "rev-vdW-DF2": [8.6, 10.1, 11.1, 11.8], "optB88-vdW": [8.1, 9.7, 10.7, 11.5], "spread": [2.3, 1.8, 1.6, 1.4]}}, "log10_share_of_sites_taken_if_it_did_not_react": {"r²SCAN+rVV10": [-1.8, -3.8, -5.1, -6.0], "rev-vdW-DF2": [-4.1, -5.7, -6.7, -7.4], "optB88-vdW": [-3.6, -5.2, -6.3, -7.1], "spread": [2.3, 1.9, 1.6, 1.4]}}, "reactions": [{"equation": "EtSH → SEt* + H*, by S–H scission", "note": "By r²SCAN+rVV10 at 250 °C its H could return within a second, so its rate holds only if that H is carried off.", "vibrations": "calculated", "over_its_transition_state_from_the_bound_molecule": {"log10_prefactor_per_second_at_250_C": 13.0, "arrhenius_activation_energy_eV_at_250_C": {"r²SCAN+rVV10": 0.27, "rev-vdW-DF2": 0.34, "optB88-vdW": 0.42}, "log10_rate_constant_per_second": {"r²SCAN+rVV10": [9.8, 10.4, 10.8, 11.1], "rev-vdW-DF2": [8.9, 9.7, 10.2, 10.6], "optB88-vdW": [8.0, 8.9, 9.6, 10.0], "spread": [1.8, 1.5, 1.2, 1.1]}}, "log10_reverse_rate_constant_per_second": {"r²SCAN+rVV10": [0.1, 2.6, 4.4, 5.7], "rev-vdW-DF2": [2.1, 4.3, 5.8, 6.9], "optB88-vdW": [1.9, 4.1, 5.6, 6.7], "spread": [2.0, 1.7, 1.4, 1.2]}, "log10_chance_that_a_colliding_molecule_reacts_before_it_leaves": {"r²SCAN+rVV10": [0.0, 0.0, 0.0, -0.1], "rev-vdW-DF2": [-0.2, -0.6, -0.9, -1.2], "optB88-vdW": [-0.4, -0.9, -1.2, -1.4], "spread": [0.4, 0.9, 1.2, 1.3]}, "log10_rate_per_site_per_second_if_it_were_the_only_reaction": {"r²SCAN+rVV10": [4.5, 4.5, 4.4, 4.3], "rev-vdW-DF2": [4.3, 3.9, 3.5, 3.2], "optB88-vdW": [4.1, 3.6, 3.2, 3.0], "spread": [0.4, 0.9, 1.2, 1.3]}}, {"equation": "EtSH → SH* + C₂H₅*", "note": "By r²SCAN+rVV10 at 250 °C its product mostly falls back, so its rate rests on the assumed further step, and would be higher if that is quicker, as when its parts move apart on the metal or one of them desorbs.", "vibrations": "calculated and estimated", "over_its_transition_state_from_the_bound_molecule": {"log10_prefactor_per_second_at_250_C": 13.0, "log10_rate_constant_per_second": {"r²SCAN+rVV10": [2.1, 4.2, 5.6, 6.6], "rev-vdW-DF2": [0.6, 2.9, 4.5, 5.7], "optB88-vdW": [0.6, 2.9, 4.6, 5.7], "spread": [1.5, 1.3, 1.1, 0.9]}}, "log10_rate_per_site_per_second_if_it_were_the_only_reaction": {"r²SCAN+rVV10": [0.1, -2.0, -3.7, -4.9], "rev-vdW-DF2": [-5.5, -6.9, -7.8, -8.5], "optB88-vdW": [-5.9, -7.2, -8.1, -8.7], "spread": [6.0, 5.2, 4.4, 3.8]}}]}, "run_times": ["placing of the adsorbate's starts, by geometry alone: 3 s on 4 vCPUs (AMD EPYC).", "relaxations with a learned potential, and not DFT, 2 runs (73 atoms): 1 to 24 s each on one shared H100.", "anneals by molecular dynamics, and relaxations with a learned potential, and not DFT, 3 runs (73 atoms): 38 to 65 s each on one shared H100.", "search for poses with the learned potential PET-MAD-S 1.6.0 and D3 (73 atoms): 759 s on 16 vCPUs (AMD EPYC).", "r²SCAN+rVV10 relaxation, with the learned potential PET-MAD choosing the steps, 8 runs (64 to 73 atoms): 83 to 554 s each on 16 vCPUs (AMD EPYC, Intel Xeon).", "r²SCAN+rVV10 single point, with a search for lower electronic states, 9 runs (64 to 73 atoms): 487 to 1,359 s each on 16 vCPUs (AMD EPYC, Intel Xeon).", "r²SCAN+rVV10 relaxation of a molecule in the DFT code, with the learned potential PET-MAD choosing the steps (9 atoms): 22 s on 8 vCPUs (AMD EPYC).", "r²SCAN+rVV10 single point of a molecule in the DFT code, with a search for lower electronic states (9 atoms): 23 s on 8 vCPUs (AMD EPYC).", "search for the step's paths with the learned potential PET-MAD and D3(BJ), 3 runs (73 atoms): 909 to 1,307 s each on 16 vCPUs (AMD EPYC, Intel Xeon).", "r²SCAN+rVV10 search for saddles and their ends in the DFT code, with the learned potential PET-MAD choosing the steps, 2 runs (73 atoms): 2,552 to 5,810 s each on 16 vCPUs (AMD EPYC).", "rev-vdW-DF2 single point, with a search for lower electronic states, 3 runs (64 to 73 atoms): 218 to 616 s each on 16 vCPUs (AMD EPYC, Intel Xeon).", "optB88-vdW single point, with a search for lower electronic states, 3 runs (64 to 73 atoms): 267 to 324 s each on 16 vCPUs (AMD EPYC).", "RPBE single point, with a search for lower electronic states, 3 runs (64 to 73 atoms): 198 to 384 s each on 16 vCPUs (AMD EPYC).", "rev-vdW-DF2 single point of a molecule in the DFT code, with a search for lower electronic states (9 atoms): 14 s on 8 vCPUs (AMD EPYC).", "optB88-vdW single point of a molecule in the DFT code, with a search for lower electronic states (9 atoms): 15 s on 8 vCPUs (AMD EPYC).", "RPBE single point of a molecule in the DFT code, with a search for lower electronic states (9 atoms): 9 s on 8 vCPUs (AMD EPYC).", "rev-vdW-DF2 single points on 3 structures in the DFT code, with a search for lower electronic states (73 atoms): 882 s on 16 vCPUs (AMD EPYC).", "optB88-vdW single points on 3 structures in the DFT code, with a search for lower electronic states (73 atoms): 766 s on 16 vCPUs (AMD EPYC).", "RPBE single points on 3 structures in the DFT code, with a search for lower electronic states (73 atoms): 1,082 s on 16 vCPUs (AMD EPYC).", "r²SCAN+rVV10 search for saddles and their ends in the DFT code, with the learned potential PET-MAD choosing the steps (73 atoms): 8,262 s on 32 vCPUs (AMD EPYC).", "r²SCAN+rVV10 single point, with a search for lower electronic states, 3 runs (73 atoms): 281 to 438 s each on 32 vCPUs (AMD EPYC).", "rev-vdW-DF2 single points on 3 structures in the DFT code, with a search for lower electronic states (73 atoms): 542 s on 32 vCPUs (AMD EPYC).", "optB88-vdW single points on 3 structures in the DFT code, with a search for lower electronic states (73 atoms): 750 s on 32 vCPUs (Intel Xeon).", "RPBE single points on 3 structures in the DFT code, with a search for lower electronic states (73 atoms): 614 s on 32 vCPUs (AMD EPYC).", "r²SCAN+rVV10 force constants by finite differences in the DFT code, 3 runs (73 atoms): 2,610 to 3,415 s each on 16 vCPUs (AMD EPYC).", "r²SCAN+rVV10 force constants by finite differences in the DFT code (9 atoms): 149 s on 8 vCPUs (AMD EPYC)."]}